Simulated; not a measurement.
{"property": "hyperfine couplings of a paramagnetic defect, as ESR and ENDOR would see them", "host": "wurtzite GaN", "formula": "GaN", "defect": "Al on a site of Ga next to an interstitial F", "symbol": "Al_Ga–F_i", "charge": 0, "spin_S": "1/2", "method": "Every coupling is calculated by DFT, and not measured, in the plane-wave PAW program VASP 6.6.1 (a patched build), with the tensors as in Szász, Hornos, Marsman and Gali (Phys. Rev. B 88, 075202). Each is under its method's name: the screened hybrid HSE06; DD-PBE0, an unscreened hybrid with a share of 1/ε∞ = 0.184 of exact exchange (with ε∞ from r²SCAN in our DFT code); the meta-GGA r²SCAN; or the GGA PBEsol. With less exact exchange a trapped carrier tends to spread further. The cell has 156 sites, on r²SCAN's lattice from our DFT code, with the Γ point alone, a cutoff of 405 eV and the PAW files Al_GW, F, Ga_d_GW and N. The starting structure and the spin came from an earlier search over sites, shapes and spins, in r²SCAN and HSE06 in our DFT code. HSE06 relaxed it at that spin, aiming at forces under 0.05 eV/Å. Each method was then made self-consistent at that one structure and spin, from HSE06's orbitals. To show the one k-point's error, which is probably smaller in the hybrids, PBEsol was also run on a 2×2×2 Monkhorst–Pack mesh. The contact term includes VASP's perturbative term for the core's polarisation at F and N, which VASP finds with a GGA's potential in every method. It leaves out the frozen core's polarisation at Al and Ga. The calculation is scalar-relativistic, with no spin–orbit coupling, and so has no g shift and no orbital term. It has no vibrations either. Nuclear spins, moments and abundances are from EasySpin's table, after Stone (IAEA INDC(NDS)-0658 and 0650).", "lab_check": "For nuclei other than transition-metal guests' own, the method passed its check against 73 measured couplings of 45 centres: HSE06's median error in a coupling's size was 7%, with 65 within 30%. DD-PBE0's was 7%, r²SCAN's 10% and PBEsol's 19%. HSE06's median error in 16 measured quadrupole couplings' sizes was 8%, and 58 of 71 centres had the point group of their source's model. Signs weren't checked, and many of the measured values were read from abstracts or from others' tables. Another 8 measured centres have no finished calculation.", "known_error": "In tests in HSE06 on a few centres, the largest coupling of the atom with the most spin changed by up to 7% in a cell twice as large (5 centres, in SiC, AlN, Si₃N₄ and HfO₂), by up to 3% with a higher cutoff and finer grids (9 centres), and by under 1% when relaxed further (10). In the first two of those tests, weaker couplings changed by up to 11% and 6%. All of those were at the Γ point. For five more centres in smaller cells of InGaZnO₄, In₂O₃ and ZnO, three of them at a mean-value point, the higher cutoff and finer grids changed none by over 4%. In narrower gaps the spin reaches further, and the errors are larger: for Se⁺ in Si, in PBEsol, 512 sites on a mesh changed the nearest Si's coupling by about 20%, and a weaker one by over a factor of two. Each PAW file was tested on a few small radicals or free ions, against all-electron X2C in PySCF in the same functional, with the coupling's operator by our own code. Each isotope below has VASP's error in a for the worst test with s-like spin, and for the worst with pure p or d spin, whose a comes from polarisation alone, where there was such a test. Those errors are percentages of the all-electron HSE06 value, and a positive one lies on the side away from zero. With p or d spin, much of r²SCAN's and PBEsol's difference from HSE06 in a is this error in the core's treatment, so b and the atoms' spins compare the functionals more fairly. The field gradients weren't tested in that way. Quadrupole couplings of B, Zn, Ga, Ge and In may be somewhat off. Searching 61 defects again, with three times the random moves, found a lower state at 7 of their 183 stable charges (4%).", "definitions": "Couplings are for H = S·A·I, with the state's whole spin S, and include the sign of the isotope's magnetic moment. The isotropic part a is the contact term. The axial part b is half of the dipolar principal value of largest size, so an axial tensor has a + 2b along its axis and a − b across it. At g = 2, 28.0 MHz splits a line by 1 mT. Vzz is the electric field gradient's principal value of largest size, and η is |Vxx − Vyy|/|Vzz|. In the methods other than HSE06, b and Vzz are from the principal values whose axes lie nearest to HSE06's. An atom's spin is the net spin, in electrons, of all the space that is nearer to it than to any other atom, so a vacancy's is shared among its neighbours. The parts by angular momentum are those within its PAW sphere, which misses much of a diffuse orbital and can take in some of a neighbour's. Places are in Å from the defect's middle. They and the axes are in the Cartesian frame of the primitive cell below. A small v is a vacancy.", "notes": ["In the search this charge was never the lowest, at any Fermi level in the gap, so it would be seen only out of equilibrium, as after light or irradiation.", "The quadrupole coupling of Al may be somewhat too small, through its PAW file."], "structure_in_HSE06": {"in_words": "One Al lies 0.49 Å from a 4-fold site of Ga, with 1 F at 1.72 Å and 3 N at 1.87 to 1.88 Å. One F lies between the sites, with 1 Al at 1.72 Å, 5 N at 2.10 to 2.54 Å and 4 Ga at 2.41 to 2.43 Å. Those two atoms are 1.72 Å apart.", "atoms_as_element_x_y_z_spin": ["Al 0.43 -0.25 -0.70 0.00", "F -0.43 0.25 0.70 0.08", "N 2.05 -1.18 -0.85 0.00", "N -1.09 -1.30 -1.04 0.00", "N 0.58 1.59 -1.03 0.00", "N 0.63 -0.36 2.40 0.80", "Ga -1.10 -1.25 2.47 -0.01", "Ga 0.53 1.57 2.47 -0.01", "Ga -1.01 2.42 -0.22 0.00", "Ga -2.61 -0.34 -0.23 0.00", "N -2.67 -0.34 1.75 0.00", "N -1.04 2.48 1.76 0.00"]}, "spin_on_all_atoms_by_element": {"HSE06": {"Al": 0.0, "F": 0.08, "Ga": -0.01, "N": 0.93}, "DD-PBE0": {"Al": 0.0, "F": 0.08, "Ga": -0.01, "N": 0.93}, "r²SCAN": {"Al": 0.0, "F": 0.08, "Ga": -0.01, "N": 0.93}, "PBEsol": {"Al": 0.0, "F": 0.09, "Ga": 0.01, "N": 0.9}, "PBEsol on the mesh": {"Al": 0.0, "F": 0.09, "Ga": 0.01, "N": 0.9}}, "isotopes": {"¹⁹F": {"I": "1/2", "γ/2π_MHz/T": 40.078, "natural_abundance_percent": 100.0, "tests_on_radicals": {"with s-like spin": {"all_electron_a_in_HSE06_MHz": 999, "VASP's_error_percent": {"HSE06": -1, "r²SCAN": 7, "PBEsol": 0}}, "with pure p spin": {"all_electron_a_in_HSE06_MHz": 153, "VASP's_error_percent": {"HSE06": 32, "r²SCAN": 205, "PBEsol": 59}}, "VASP's_error_in_b_in_HSE06_percent": 1}}, "²⁷Al": {"I": "5/2", "γ/2π_MHz/T": 11.103, "Q_barn": 0.1466, "natural_abundance_percent": 100.0, "tests_on_radicals": {"with s-like spin": {"all_electron_a_in_HSE06_MHz": 640, "VASP's_error_percent": {"HSE06": -1, "r²SCAN": -5, "PBEsol": 0}}, "with pure p spin": {"all_electron_a_in_HSE06_MHz": -118, "VASP's_error_percent": {"HSE06": 4, "r²SCAN": 11, "PBEsol": -4}}, "VASP's_error_in_b_in_HSE06_percent": 0}}, "¹⁴N": {"I": "1", "γ/2π_MHz/T": 3.078, "Q_barn": 0.02044, "natural_abundance_percent": 99.632, "tests_on_radicals": {"with s-like spin": {"all_electron_a_in_HSE06_MHz": 127, "VASP's_error_percent": {"HSE06": 2, "r²SCAN": 13, "PBEsol": 5}}, "with pure p spin": {"all_electron_a_in_HSE06_MHz": 26.2, "VASP's_error_percent": {"HSE06": 6, "r²SCAN": 67, "PBEsol": 22}}, "VASP's_error_in_b_in_HSE06_percent": 3}}, "⁶⁹Ga": {"I": "3/2", "γ/2π_MHz/T": 10.248, "Q_barn": 0.171, "natural_abundance_percent": 60.108, "tests_on_radicals": {"with s-like spin": {"all_electron_a_in_HSE06_MHz": 1783, "VASP's_error_percent": {"HSE06": -1, "r²SCAN": -3, "PBEsol": 0}}, "with pure p spin": {"all_electron_a_in_HSE06_MHz": -310, "VASP's_error_percent": {"HSE06": 22, "r²SCAN": 31, "PBEsol": 5}}, "VASP's_error_in_b_in_HSE06_percent": -2}}}, "about_the_shells": "No symmetry was imposed on the runs. The approximate point group has those of the crystal's operations that keep the nearby atoms within 0.07 Å (0.2 Å in a flexible network, if its bonds match), and the main spins and their couplings within 15%, in HSE06 or on a mesh if one was run. Spins and tensors are averaged over it, since the supercell and its k-point often have less symmetry than the defect. Where they split like nuclei by more than that, the group found is too low. A shell is the nuclei of one element that lie about as far from the defect's middle and whose principal values match within about 5% of the largest, by symmetry or by chance. Its values are their mean, and its place, neighbours and axis are those of one of them. Only the defect's own atoms, those with the most spin and the most strongly coupled are given, and none that lies nearly as close to the defect's image in the next cell. The values are for one frozen structure, whose spin can be gathered on fewer atoms than ESR finds. A real centre that hops or tunnels between like distortions shows their average, and one on another of the host's sites may differ.", "approximate_point_group": "Cs", "shells": [{"nucleus": "¹⁹F", "count": 1, "role": "the defect's own", "place_Å": "-0.43 0.25 0.70", "from_the_nearest_atom_with_the_most_spin_Å": 2.1, "neighbours": "1 Al at 1.72 Å", "spin_on_each_atom": {"HSE06": 0.077, "DD-PBE0": 0.081, "r²SCAN": 0.081, "PBEsol": 0.093, "PBEsol on the mesh": 0.093}, "spin_in_its_sphere_in_HSE06": {"s": 0.004, "p": 0.067}, "isotropic_a_MHz": {"HSE06": 418, "DD-PBE0": 402, "r²SCAN": 426, "PBEsol": 344, "PBEsol on the mesh": 347}, "core's_part_of_a_in_HSE06_MHz": -100, "axial_b_MHz": {"HSE06": 153, "DD-PBE0": 158, "r²SCAN": 159, "PBEsol": 175, "PBEsol on the mesh": 174}, "principal_values_in_HSE06_MHz": [724, 266, 265], "axis_of_b_in_HSE06": "0.59 -0.34 0.73"}, {"nucleus": "²⁷Al", "count": 1, "role": "the defect's own", "place_Å": "0.43 -0.25 -0.70", "from_the_nearest_atom_with_the_most_spin_Å": 3.11, "neighbours": "1 F at 1.72 Å and 3 N at 1.87 to 1.88 Å", "spin_on_each_atom": {"HSE06": -0.001, "DD-PBE0": -0.001, "r²SCAN": -0.001, "PBEsol": 0.0, "PBEsol on the mesh": 0.0}, "isotropic_a_MHz": {"HSE06": -2.79, "DD-PBE0": -2.66, "r²SCAN": -2.38, "PBEsol": -1.87, "PBEsol on the mesh": -2.2}, "axial_b_MHz": {"HSE06": 0.65, "DD-PBE0": 0.65, "r²SCAN": 0.62, "PBEsol": 0.63, "PBEsol on the mesh": 0.62}, "principal_values_in_HSE06_MHz": [-3.58, -3.3, -1.49], "axis_of_b_in_HSE06": "-0.16 0.09 0.98", "quadrupole_coupling_eQVzz/h_MHz": {"HSE06": 17.9, "DD-PBE0": 17.8, "r²SCAN": 17.2, "PBEsol": 17.3, "PBEsol on the mesh": 17.3}, "η_in_HSE06": 0.05}, {"nucleus": "¹⁴N", "count": 1, "role": "the one with the most spin in HSE06", "place_Å": "0.63 -0.36 2.40", "neighbours": "3 Ga at 1.88 to 1.94 Å and 1 F at 2.10 Å", "spin_on_each_atom": {"HSE06": 0.797, "DD-PBE0": 0.78, "r²SCAN": 0.78, "PBEsol": 0.704, "PBEsol on the mesh": 0.707}, "spin_in_its_sphere_in_HSE06": {"s": 0.022, "p": 0.543}, "isotropic_a_MHz": {"HSE06": 32.7, "DD-PBE0": 29.9, "r²SCAN": 58.6, "PBEsol": 24.4, "PBEsol on the mesh": 24.3}, "core's_part_of_a_in_HSE06_MHz": -40.2, "axial_b_MHz": {"HSE06": 39.3, "DD-PBE0": 38.8, "r²SCAN": 39.2, "PBEsol": 34.7, "PBEsol on the mesh": 34.8}, "principal_values_in_HSE06_MHz": [111, -6.72, -6.55], "axis_of_b_in_HSE06": "0.18 -0.11 0.98", "quadrupole_coupling_eQVzz/h_MHz": {"HSE06": 3.88, "DD-PBE0": 3.78, "r²SCAN": 3.68, "PBEsol": 3.18, "PBEsol on the mesh": 3.2}, "η_in_HSE06": 0.01}, {"nucleus": "⁶⁹Ga", "count": 1, "place_Å": "2.26 -1.30 2.46", "from_the_nearest_atom_with_the_most_spin_Å": 1.88, "neighbours": "4 N at 1.88 to 1.95 Å", "spin_on_each_atom": {"HSE06": -0.005, "DD-PBE0": -0.004, "r²SCAN": -0.006, "PBEsol": -0.001, "PBEsol on the mesh": -0.001}, "spin_in_its_sphere_in_HSE06": {"s": -0.006, "p": -0.012, "d": 0.01}, "isotropic_a_MHz": {"HSE06": -106, "DD-PBE0": -101, "r²SCAN": -108, "PBEsol": -89.5, "PBEsol on the mesh": -89.1}, "axial_b_MHz": {"HSE06": 1.54, "DD-PBE0": 1.52, "r²SCAN": 1.27, "PBEsol": 1.41, "PBEsol on the mesh": 1.45}, "principal_values_in_HSE06_MHz": [-108, -108, -103], "axis_of_b_in_HSE06": "0.72 -0.41 -0.56", "quadrupole_coupling_eQVzz/h_MHz": {"HSE06": 18.8, "DD-PBE0": 18.7, "r²SCAN": 18.3, "PBEsol": 18.3, "PBEsol on the mesh": 18.3}, "η_in_HSE06": 0.59}, {"nucleus": "⁶⁹Ga", "count": 2, "place_Å": "0.53 1.57 2.47", "from_the_nearest_atom_with_the_most_spin_Å": 1.94, "neighbours": "4 N at 1.94 to 1.95 Å", "spin_on_each_atom": {"HSE06": -0.006, "DD-PBE0": -0.005, "r²SCAN": -0.007, "PBEsol": -0.004, "PBEsol on the mesh": -0.004}, "spin_in_its_sphere_in_HSE06": {"s": -0.004, "p": -0.009, "d": 0.003}, "isotropic_a_MHz": {"HSE06": -64.0, "DD-PBE0": -59.7, "r²SCAN": -63.5, "PBEsol": -54.4, "PBEsol on the mesh": -53.8}, "axial_b_MHz": {"HSE06": -1.4, "DD-PBE0": -1.19, "r²SCAN": -1.81, "PBEsol": -0.8, "PBEsol on the mesh": -0.81}, "principal_values_in_HSE06_MHz": [-66.8, -63.5, -61.7], "axis_of_b_in_HSE06": "0.02 0.99 -0.13", "quadrupole_coupling_eQVzz/h_MHz": {"HSE06": 18.6, "DD-PBE0": 18.3, "r²SCAN": 18.2, "PBEsol": 16.9, "PBEsol on the mesh": 16.9}, "η_in_HSE06": 0.77}, {"nucleus": "⁶⁹Ga", "count": 1, "place_Å": "0.54 -0.31 4.96", "from_the_nearest_atom_with_the_most_spin_Å": 2.56, "neighbours": "4 N at 1.96 to 1.97 Å", "spin_on_each_atom": {"HSE06": 0.0, "DD-PBE0": 0.001, "r²SCAN": -0.001, "PBEsol": 0.003, "PBEsol on the mesh": 0.003}, "spin_in_its_sphere_in_HSE06": {"s": -0.003, "p": -0.006, "d": 0.005}, "isotropic_a_MHz": {"HSE06": -54.0, "DD-PBE0": -49.9, "r²SCAN": -55.6, "PBEsol": -31.2, "PBEsol on the mesh": -32.0}, "axial_b_MHz": {"HSE06": 1.5, "DD-PBE0": 1.5, "r²SCAN": 1.35, "PBEsol": 1.72, "PBEsol on the mesh": 1.74}, "principal_values_in_HSE06_MHz": [-56.1, -54.9, -51.0], "axis_of_b_in_HSE06": "0.29 -0.17 0.94", "quadrupole_coupling_eQVzz/h_MHz": {"HSE06": 4.17, "DD-PBE0": 4.02, "r²SCAN": 4.15, "PBEsol": 3.42, "PBEsol on the mesh": 3.55}, "η_in_HSE06": 0.72}, {"nucleus": "¹⁴N", "count": 1, "place_Å": "2.18 -1.25 4.41", "from_the_nearest_atom_with_the_most_spin_Å": 2.69, "neighbours": "4 Ga at 1.93 to 1.97 Å", "spin_on_each_atom": {"HSE06": 0.078, "DD-PBE0": 0.082, "r²SCAN": 0.085, "PBEsol": 0.098, "PBEsol on the mesh": 0.096}, "spin_in_its_sphere_in_HSE06": {"s": 0.006, "p": 0.057}, "isotropic_a_MHz": {"HSE06": 16.0, "DD-PBE0": 15.6, "r²SCAN": 17.9, "PBEsol": 15.0, "PBEsol on the mesh": 15.0}, "core's_part_of_a_in_HSE06_MHz": -4.09, "axial_b_MHz": {"HSE06": 4.31, "DD-PBE0": 4.47, "r²SCAN": 4.66, "PBEsol": 5.1, "PBEsol on the mesh": 4.97}, "principal_values_in_HSE06_MHz": [24.6, 11.8, 11.6], "axis_of_b_in_HSE06": "0.58 -0.34 0.74", "quadrupole_coupling_eQVzz/h_MHz": {"HSE06": 0.32, "DD-PBE0": 0.3, "r²SCAN": 0.3, "PBEsol": 0.2, "PBEsol on the mesh": 0.21}, "η_in_HSE06": 0.74}, {"nucleus": "¹⁴N", "count": 2, "place_Å": "-1.10 -1.25 4.42", "from_the_nearest_atom_with_the_most_spin_Å": 2.79, "neighbours": "4 Ga at 1.92 to 1.96 Å", "spin_on_each_atom": {"HSE06": 0.017, "DD-PBE0": 0.017, "r²SCAN": 0.017, "PBEsol": 0.02, "PBEsol on the mesh": 0.02}, "spin_in_its_sphere_in_HSE06": {"s": 0.001, "p": 0.012}, "isotropic_a_MHz": {"HSE06": 2.23, "DD-PBE0": 2.11, "r²SCAN": 2.32, "PBEsol": 1.77, "PBEsol on the mesh": 1.83}, "core's_part_of_a_in_HSE06_MHz": -0.9, "axial_b_MHz": {"HSE06": 1.18, "DD-PBE0": 1.2, "r²SCAN": 1.24, "PBEsol": 1.28, "PBEsol on the mesh": 1.27}, "principal_values_in_HSE06_MHz": [4.59, 1.11, 1.0], "axis_of_b_in_HSE06": "0.73 0.35 -0.59", "quadrupole_coupling_eQVzz/h_MHz": {"HSE06": -0.53, "DD-PBE0": -0.53, "r²SCAN": -0.54, "PBEsol": -0.49, "PBEsol on the mesh": -0.5}, "η_in_HSE06": 0.28}], "agreement_between_methods": {"about": "Each is against HSE06. The overlap is 1 − Σ|s − s′|/Σ(|s| + |s′|) over all atoms, and is 1 where their spins are the same. The counts and the mean are over the shells above that have a principal value of 5 MHz or more in HSE06, and the mean is of the changes' sizes, in the principal value whose axis lies nearest to that of HSE06's largest.", "DD-PBE0": {"overlap_of_the_atoms'_spins": 0.98, "shells_with_the_same_sign_of_a": "6 of 6", "same_strongest_shell": true, "mean_change_in_the_largest_principal_value_percent": 4}, "r²SCAN": {"overlap_of_the_atoms'_spins": 0.98, "shells_with_the_same_sign_of_a": "6 of 6", "same_strongest_shell": true, "mean_change_in_the_largest_principal_value_percent": 7}, "PBEsol": {"overlap_of_the_atoms'_spins": 0.91, "shells_with_the_same_sign_of_a": "6 of 6", "same_strongest_shell": true, "mean_change_in_the_largest_principal_value_percent": 16}}, "host_crystal": {"space_group": "P6_3mc", "primitive_cell_Å": ["3.1839 0.0000 0.0000", "-1.5920 2.7574 0.0000", "0.0000 0.0000 5.1846"], "supercell_matrix": [[3, -1, 1], [-2, -3, 2], [1, -2, -2]], "nearest_image_Å": 12.6}, "run_times": ["a rough start in PBEsol or PBEsol+U, an HSE06 relaxation, and the couplings in HSE06 and then in the three other methods, and in PBEsol on a mesh, in VASP (157 atoms): 7,637 s on 32 vCPUs (AMD EPYC)."]}